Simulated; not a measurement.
{"formula": "Y2SiTe", "space_group": "R3m", "property": "band gap", "method": {"name": "HSE06, without phonons or spin–orbit coupling, but for the values that name the coupling", "program": "dft", "known_error": "In our tests HSE06 closed several narrow gaps, of up to 0.3 eV, and an optical one of 0.75 eV. A zero can also be false where the real crystal has a lower symmetry."}, "notes": ["The calculation keeps the crystal's symmetry, so it could miss a gap that needs orbitals or charges to order, or atoms to pair."], "caution": "The crystal's structure or ground state is in some doubt; see the notes after the results.", "values": {"band_gap_eV": 0.0, "band_gap_with_spin_orbit_eV": 0.0}, "structure": {"cell": {"a": 4.186, "c": 21.791}, "sites": [["Y", "3a", 0, 0, 0], ["Y", "3a", 0, 0, 0.1904], ["Si", "3a", 0, 0, 0.5937], ["Te", "3a", 0, 0, 0.763]], "relaxed_in": "r²SCAN+rVV10", "starting_structure": "a calculated one from the Alexandria database"}, "ground_state": {"method": "r²SCAN+rVV10", "program": "dft", "energy_above_hull_meV_per_atom": 96, "band_gap_eV": 0.0, "band_gap_with_spin_orbit_eV": 0.0, "magnetic_order": "none"}, "notes_on_the_results": {"notes": ["The valence and conduction bands overlap, by at least 0.10 eV.", "When HSE06 is made self-consistent with spin–orbit coupling, any gap is still under 0.05 eV.", "The remaining notes are on the crystal's structure and ground state.", "Another structure of this formula, one from Alexandria in space group R-3m, lies 79 meV per atom below the crystal."]}, "run_times": {"this_property": ["HSE06 single point with band energies (4 atoms, 196 k-points, bands at 2 k-points): 38 s on 16 vCPUs (Intel Xeon).", "HSE06+SOC single point with band energies (4 atoms, 196 k-points, bands at 1 k-point): 2.5 min on 16 vCPUs (Intel Xeon).", "Together these used 50 vCPU-minutes."]}}